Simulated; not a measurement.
{"material": "amorphous Si₄₉Al₂₆B₂₅ oxide", "nominal_atomic_percent": {"Al": 9.47, "B": 9.11, "O": 63.57, "Si": 17.85}, "how_its_cells_were_made": "The learned potential PET-MAD-S 1.6 cooled 6 melts of about 99 atoms (starting temperature 4000 to 4500 K) at 110 to 120 K/ps, with its pressure corrected to DFT's, to 45% of their starting temperature, and then to 300 K in a few ps. VASP, in r²SCAN+rVV10 without spin, then relaxed each glass's atoms and volume at 0 K. Springs kept the hot anions from pairing. So fast a quench leaves more disorder than a real glass has, and the composition may really crystallise or unmix.", "cell": "Number 4 of 6. One cell's values scatter about the glass's.", "atoms_in_the_cell": {"Al": 11, "B": 9, "O": 66, "Si": 18}, "structure": {"method": "A learned potential's quench, last relaxed in r²SCAN+rVV10 by our DFT code.", "cubic_cell_side_angstrom": 11.275, "positions_angstrom": {"Al": [[4.09, 7.22, 2.09], [10.1, 7.08, 1.55], [8.12, 8.69, 3.93], [4.99, 1.23, 2.8], [11.01, 7.85, 7.25], [9.12, 2.26, 0.05], [11.18, 2.65, 9.67], [10.24, 9.6, 10.52], [0.0, 0.17, 0.74], [10.26, 9.62, 2.53], [5.25, 4.49, 3.68]], "B": [[10.54, 7.34, 9.96], [10.88, 2.84, 6.95], [1.23, 0.61, 3.36], [6.17, 10.27, 10.17], [1.19, 7.41, 2.36], [1.48, 5.18, 1.41], [10.24, 9.96, 5.39], [5.36, 3.65, 8.93], [8.14, 4.11, 4.44]], "O": [[4.58, 11.24, 3.92], [6.15, 2.61, 8.54], [1.94, 5.35, 0.16], [8.26, 4.62, 7.69], [3.18, 0.99, 8.77], [9.03, 8.12, 2.5], [1.37, 7.42, 7.44], [7.18, 7.0, 7.89], [9.54, 9.89, 4.15], [3.97, 7.7, 7.24], [10.8, 1.57, 11.12], [7.06, 4.11, 3.45], [10.69, 8.32, 9.03], [4.13, 3.42, 9.46], [3.01, 6.22, 9.16], [8.76, 2.59, 1.69], [2.93, 9.96, 0.51], [0.57, 6.17, 1.93], [6.73, 9.63, 3.6], [4.7, 0.4, 1.32], [7.93, 5.58, 10.07], [10.34, 11.22, 5.93], [7.64, 0.5, 8.03], [10.18, 7.92, 11.19], [4.24, 2.95, 2.95], [5.79, 4.93, 8.74], [7.26, 9.67, 9.62], [6.11, 9.14, 6.89], [3.84, 10.37, 6.94], [9.88, 10.36, 0.94], [9.86, 3.68, 10.49], [9.6, 10.72, 9.41], [1.71, 7.87, 10.73], [0.2, 8.35, 2.29], [4.84, 4.21, 5.34], [3.15, 2.93, 7.1], [9.4, 5.6, 0.97], [4.61, 9.07, 2.27], [8.57, 9.27, 7.42], [3.99, 6.97, 0.36], [0.45, 2.12, 6.13], [1.32, 0.19, 4.64], [6.67, 1.54, 2.98], [0.4, 11.21, 2.46], [10.86, 8.9, 5.88], [5.77, 0.25, 9.82], [4.87, 5.95, 2.91], [5.48, 9.57, 11.13], [8.74, 2.88, 4.3], [4.48, 8.8, 4.88], [1.35, 11.13, 7.27], [7.83, 7.81, 5.36], [1.94, 1.67, 2.86], [2.45, 7.48, 2.66], [8.48, 5.14, 5.19], [9.9, 6.57, 6.94], [7.81, 1.75, 10.4], [2.84, 5.44, 6.62], [2.63, 9.75, 9.13], [1.57, 2.97, 9.41], [10.53, 6.01, 9.81], [10.54, 4.07, 6.45], [10.48, 2.37, 8.15], [0.65, 10.29, 10.81], [1.86, 4.14, 2.18], [2.4, 3.67, 4.69]], "Si": [[3.36, 4.07, 5.97], [4.56, 8.99, 6.49], [2.95, 2.6, 8.69], [9.35, 5.14, 6.61], [0.56, 0.53, 6.05], [6.85, 1.33, 9.2], [5.15, 9.76, 3.76], [2.76, 6.7, 7.62], [7.44, 8.22, 6.85], [7.28, 5.55, 8.57], [2.59, 3.12, 3.2], [2.03, 9.44, 10.57], [2.75, 6.58, 10.7], [9.38, 5.23, 10.69], [8.3, 10.39, 8.55], [7.82, 2.58, 2.95], [4.47, 10.15, 0.95], [2.77, 10.91, 8.01]]}}, "density": {"method": "The volume that VASP's r²SCAN+rVV10 gave after the learned potential's quench.", "known_error": "It was 4% from the measured density (root mean square) in 45 oxide glasses and dense films.", "g_per_cm3": 2.27}, "thermal_conductivity": {"method": "Calculated by the harmonic theory of Allen and Feldman, in r²SCAN+rVV10 without spin, by our plane-wave PAW DFT code. That relaxed the cell's atoms again at its volume, to 0.003 eV/Å, and found its force constants by perturbation theory, at 500 eV and Γ. They were interpolated to 4×4×4 wavevectors, with the long-ranged forces of the Born charges. A mode's diffusivity sums its couplings to the others by the heat flux, and we gave that sum's delta function a Gaussian's standard deviation of 1.5 meV, which is four spacings of the lower half of the modes. The modes have Bose–Einstein statistics, and the structure is frozen at every temperature. Anharmonicity, the long free paths of sound waves, any electrons' heat and a film's interfaces are left out.", "known_error": "It usually reads low, and it failed its check on films. For about 55 bulk oxide glasses at room temperature, it gave a median 0.8 of the measured value, and 0.65 to 1.1 for eight in ten. About a quarter of those were measured as diffusivities, which we multiplied by our own heat capacities. For 19 oxide and nitride films the median was 0.8 too, but that range was 0.5 to 1.6, and it predicted the changes between one laboratory's films no better than assuming none. In–Zn and In–Ga–Zn oxides read 0.45 to 0.75, and no oxide of Hf or Zr could be checked. Other temperatures are nearly unchecked, and the cold values can be much lower still, as Si₃N₄'s was at 100 K.", "at_300_k_w_per_m_k": 0.846, "along_x_y_and_z_at_300_k_w_per_m_k": [0.771, 0.867, 0.9], "by_temperature_w_per_m_k": {"100 K": 0.42, "150 K": 0.584, "200 K": 0.7, "250 K": 0.783, "300 K": 0.846, "400 K": 0.931, "500 K": 0.984, "600 K": 1.02}}, "dielectric_response": {"method": "Perturbation theory in r²SCAN+rVV10 by our DFT code, on a shifted 2×2×2 mesh, with the ions' part from the harmonic modes at Γ. One soft mode can dominate that part in a cell.", "known_error": "These weren't themselves checked against measurements. In 356 oxide cells both constants were a median 2% above those of a method in VASP, whose static constant erred by about 25% against measured oxides. That one was 1.6 to 1.8 times too high for five of nine films with much La or Zr, and only 0.4 to 0.6 of the four highest measured constants, those of Nb₂O₅, SrTa₂O₆, LaLuO₃ and a bismuth borate.", "electronic_dielectric_constant": 2.24, "static_dielectric_constant": 4.28, "mean_born_charges_e": {"Al": 2.69, "B": 2.13, "O": -1.61, "Si": 3.19}}, "run_times": ["r²SCAN+rVV10 relaxation, perturbation theory with a field and Allen–Feldman sums in our DFT code (104 atoms): 442 s on 16 vCPUs (AMD EPYC)."]}